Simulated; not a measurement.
{"formula": "AgCd2AlTe4", "space_group": "I-42m", "property": "point defect", "of": {"defect": "Te vacancy"}, "method": {"name": "r²SCAN+rVV10 supercell at one k-point, searched from several starting structures in PBEsol, corrected for its size, and set against HSE06's band edges", "program": "VASP 6.6.1, with our DFT code for the band edges and the permittivity, and pydefect 0.10.1 for the correction", "known_error": "Seven anion vacancies' levels were 0.6 eV from measured ones on average; formation energies were 0.5 eV off for Schottky and Frenkel pairs, nearly all in halides, and a like calculation of neutral oxygen vacancies was 0.8 eV off."}, "notes": ["Charges from +2 to −4 were calculated, in a supercell of 48 atoms whose images lie 11.9 Å apart. There, at one mean-value k-point, away from Γ, VASP relaxed 25 defect structures with PBEsol, and then, with r²SCAN+rVV10, the best at each charge that the defect held. A relaxation stops, often at its first step in the second functional, once it is predicted to gain under 4 meV more in the first or 8 meV in the second, and that gain is counted. One that runs out of steps may have up to 50 meV left. The size correction (after Kumagai and Oba) uses a static permittivity of 9.9 to 10.2 by axis.", "The remaining notes are on the crystal's structure and ground state.", "r²SCAN+rVV10 puts Cu's and Ag's filled d levels too high, so such a compound's gap is typically 0.6 to 1.1 eV too narrow, and can close.", "With spin–orbit coupling a gap in r²SCAN+rVV10 is usually too narrow, so it needn't be nearer the real one than the gap without."], "caution": "Some of these results are doubtful; see the notes after them.", "structure": {"cell": {"a": 6.43, "c": 12.526}, "sites": [["Ag", "2a", 0, 0, 0], ["Cd", "4d", 0, 0.5, 0.25], ["Al", "2b", 0, 0, 0.5], ["Te", "8i", 0.2391, 0.2391, 0.3825]], "relaxed_in": "r²SCAN+rVV10", "starting_structure": "a calculated one, made by putting other elements into a structure from the Materials Project or the Crystallography Open Database and relaxing it with the learned potential PET-OMat"}, "values": {"host_band_gap_eV": 1.82, "stable_charges": [2, 0, -2], "transition_levels": [{"charges": "+2/0", "above_valence_band_eV": 0.53, "below_conduction_band_eV": 1.29}, {"charges": "0/-2", "above_valence_band_eV": 1.38, "below_conduction_band_eV": 0.44}], "formation_energy_with_fermi_level_at_valence_band_top_eV": {"+2": 1.36, "0": 2.42, "-1": 3.93, "-2": 5.19, "-3": 7.9}, "formation_energy_with_fermi_level_in_mid_gap_eV": 2.42, "growth_for_these_energies": {"favours_the_defect": "most", "chemical_potentials_from_elements_at_0_K_eV": {"Te": -0.34}, "in_equilibrium_with": ["elemental Ag", "solid CdTe from the Materials Project", "solid CdAl₂Te₄ from the Materials Project"]}, "opposite_growth": {"chemical_potentials_from_elements_at_0_K_eV": {"Te": 0.0}, "in_equilibrium_with": ["elemental Te"], "adds_to_formation_energy_eV": 0.34}}, "ground_state": {"method": "r²SCAN+rVV10", "program": "our DFT code", "energy_above_hull_meV_per_atom": 1, "magnetic_order": "none"}, "notes_on_the_results": {"notes": ["Aligned by the mean electrostatic potential, HSE06's valence-band top lies 0.27 eV below r²SCAN+rVV10's, and its conduction-band bottom 0.15 eV above r²SCAN+rVV10's, whose gap is 1.40 eV with the supercell's settings. These values leave out spin–orbit coupling, which narrows the ground state's gap by 0.20 eV. Unless it is said below, a deep level stays put while those edges move, so its depth changes by that edge's shift.", "The level (+2/0) takes more than one electron at once (negative U), and there the charge +1 lies 0.39 eV higher with its electron self-trapped (and its self-interaction taken out). The level (0/−2) takes more than one electron at once (negative U), and there the charge −1 lies 0.12 eV higher.", "At a charge of +2, its nearest Al (at first 2.63 Å away) moves about 0.7 Å outwards, its nearest Ag (at first 2.79 Å away) moves about 0.65 Å outwards, and its 2 nearest Cd (at first 2.82 Å away) move about 0.7 Å outwards. At a charge of 0, one Cd atom nearby moves 1.3 Å towards the site, and then has 1 Al at 2.75 Å and 2 Te at 2.97 to 3.03 Å, while one other Cd atom moves 0.7 Å away from the site. At a charge of −2, one Cd atom nearby moves 2.1 Å towards the site, and then has 1 Al at 2.65 Å, 1 Ag at 2.84 Å and 1 Cd at 2.89 Å, while one other Cd atom moves 1.6 Å.", "The following capture's numbers are only for information, and aren't settled, since one of its two states is never stable. At a charge of +1 the defect can capture a hole from the valence-band top, which frees 0.93 eV. The atoms then move, by 5.1 amu^½ Å in mass-weighted distance, and give 0.71 eV to phonons, so the emission peaks at 0.22 eV. Of that relaxation, 0.09 eV is the correction for the cell's size, mostly for the ions' polarisation beyond it. The motion and its forces are only those within the cell. By the forces that set off that motion, the phonons' mean energy is 19 meV, and so the Huang–Rhys factor is 37. That makes the band 0.27 eV wide at half its height in the cold, and 0.46 eV at 300 K. The two states' parabolas cross 0.02 eV up, which is the classical barrier to capture without light. Any error in HSE06's gap passes into these energies. This capture is at the level (+2/+1), 0.93 eV above the valence-band top and 0.90 eV below the conduction-band bottom. That isn't among the levels above, since the state at a charge of +1 misses being stable by 0.39 eV where it comes nearest. In that state the electron traps itself. 27% of its orbital is on one Al, with 36% in all on three Te nearby. The Al's 3 bonds to Te, of 2.54 Å, lengthen by 0.12 Å. The Al moves 0.82 Å relative to those neighbours.", "With the Fermi level at the valence-band top, the formation energy is 2.28 eV at a charge of +1 and 10.64 eV at −4. By these runs those charges are never stable, and in a larger cell the defect may not keep −4.", "The size correction reaches 1.9 eV, so the energy at a charge of −3 is less sure. Only the nearest neighbours are listed, so longer bonds may be left out."]}, "run_times": {"this_property": ["Our DFT code, r²SCAN single point, 2 runs (8 atoms): 5 s (32 k-points) and 8 s (147 k-points) on 4 vCPUs.", "Our DFT code, r²SCAN single point with band energies, 3 runs (8 atoms): from 6 s (32 k-points, bands at 3 k-points) to 9 s (75 k-points, bands at 4 k-points) on 4 vCPUs, summing to 24 s.", "Our DFT code, HSE06 single point with band energies (8 atoms, 75 k-points, bands at 1 k-point): 62 s on 16 vCPUs (AMD EPYC).", "Our DFT code, r²SCAN DFPT Γ-point phonons, permittivity and Born charges with their ground state (8 atoms, 5×5×5 k-mesh, further k-points of its own for the field's response): 63 s on 16 vCPUs (AMD EPYC).", "pydefect, finite-size charge corrections, 30 runs: 2 to 3 s each on 4 vCPUs, summing to 61 s.", "Its runs, timed or not, include those on the perfect crystal, and any on an element, but not those behind its hull of competing phases."]}}